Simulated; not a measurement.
{"reaction": "Hf(iPr)4 → Hf(iPr)3 + iPr", "what": "Loss of iPr from tetraisopropylhafnium as a radical, in the gas", "ligands": {"iPr": "isopropyl"}, "about": "Each species is calculated as one uncharged molecule in vacuum, in its lowest form found, whatever its form in a real solid, liquid or vapour. Molecules are chosen to fill series, and some have never been made.", "series": ["Loss of iPr from M(iPr)4 as a radical, in the gas", "Loss of X from HfX4 as a radical, in the gas", "Loss of iPr from Hf(iPr)Z3 as a radical, in the gas"], "method": {"program": "The DFT code, in Gaussian basis sets, with all electrons and scalar relativity (X2C).", "structures": "Shapes, conformers and spins were searched with the learned potential OrbMol-v2. The lowest few of each spin were then relaxed in PBE0-D3(BJ), which also gave the harmonic vibrations. That used x2c-TZVPPall on C and H, and the energies' basis on other atoms.", "energies": "Single points on those structures, each with a search for lower electronic states, in x2c-TZVPPall (quadruple zeta from K on) with added diffuse functions, and with no counterpoise correction. Open shells are unrestricted, and so is a singlet where that lowers it. Each species has the spin that is lowest in ωB97M-V, which is the main method. ωB97M(2) is a double hybrid. Its second-order term can fail badly for a partly filled d shell, above all in the first row.", "CCSD(T)": "On restricted Hartree–Fock orbitals, in x2c-TZVPPall, plus MP2's change on going to x2c-QZVPPall with added diffuse functions. Hf to Hg instead have cc-pwCVTZ-PP and cc-pwCVQZ-PP, with core potentials. The valence is correlated, with any shells just under it, and the rest is frozen. It isn't extrapolated to a complete basis.", "thermal_terms": "An ideal gas at 1 bar, of rigid rotors with PBE0-D3(BJ)'s unscaled harmonic vibrations. The entropy of modes under about 100 cm⁻¹ is damped by Grimme's formula. Only one conformer counts, so entropies and free energies of floppy molecules are rough. All the methods share these terms, and the spin–orbit shift.", "charges_and_bond_orders": "Intrinsic charges and spin populations come from the DFT code's own form of intrinsic atomic orbitals, and bond orders are Wiberg–Mayer indices in similar orbitals.", "spin_orbit_coupling": "Its shift is that of self-consistent two-component PBE0, in a triple-zeta basis with spin–orbit core potentials on heavy atoms. A light degenerate radical has its first-order lowering instead, and a free F, Cl or Br atom has its hydride's shift plus that lowering (an atom's from the DFT code's built-in PBE atom)."}, "check_against_measurements": "This reaction counts as unchecked, as the check had too few cases like it. On 30 measured transition metals' bond enthalpies (nearly all to F, Cl or methyl, and none of them to Zr or Hf), ωB97M-V is off by a mean of 18 kJ/mol (4.8%), and passes the marks that were set beforehand.", "check_of_the_search": "Of 139 random reactions that were searched again, with 2.5 times the effort and other random starts, 0 of 263 species and 2 of 32 saddles came out over 4 kJ/mol lower. The largest fall in a barrier was 41 kJ/mol (13%). The reaction enthalpies moved by a mean of 0.1 kJ/mol (0.04%). That leaves out 1 whose repeat hadn't ended.", "products_less_reactants": {"enthalpy_at_298_K_kJ_per_mol": {"ωB97M-V": 313.0, "PBE0-D3(BJ)": 291.7, "r²SCAN-D4": 275.7, "ωB97M(2)": 312.7, "CCSD(T)": 311.5}, "agreement": "The 5 values agree on its sign. They span 37 kJ/mol, or 12% of ωB97M-V's.", "its_parts_kJ_per_mol": {"ωB97M-V electronic energy": 323.3, "spin–orbit shift": -0.1, "PBE0-D3(BJ) zero-point energy": -12.5, "heating to 298 K": 2.3}, "PBE0-D3(BJ)_entropy_at_298_K_J_per_mol_K": 209, "ωB97M-V_Gibbs_energy_at_1_bar_kJ_per_mol": {"298 K": 251, "500 K": 208, "700 K": 165}, "D3(BJ)_dispersion's_part_of_PBE0's_value_kJ_per_mol": 25.1}, "the_broken_bond_in_PBE0-D3(BJ)": {"ligand": "iPr", "distances_Å": {"Hf–C": 2.214}, "bond_order": 0.82, "relaxed_force_constant_N_per_m": 179, "ligand's_intrinsic_charge_e": -0.36, "ligand's_Bader_charge_e": -0.56, "electronic_energy_to_part_the_unrelaxed_fragments_kJ_per_mol": 347, "their_relaxation_afterwards_kJ_per_mol": {"the rest": -9, "the ligand": -37}}, "ceilings_on_the_rate": {"method": "A rough ceiling, as no path was searched: the equilibrium constant, times the rate at which the two products would rejoin if every collision of hard spheres 5 Å across did so, and at most kT/h. A barrier to rejoining, a change of spin or the need to line up makes the real rate lower, perhaps by powers of ten. It's the forward rate alone, in the high-pressure limit, so a small molecule at a reactor's pressure can be far slower, and a surface far faster. The rates aren't checked against measurements, and an error of 10 kJ/mol changes one 8-fold at 300 °C. The methods share their entropies, whose error can be tenfold too, and isn't in the spread.", "200 °C": {"log10_of_the_rate_per_s": {"ωB97M-V": -13.8, "PBE0-D3(BJ)": -11.4, "r²SCAN-D4": -9.6, "ωB97M(2)": -13.7, "CCSD(T)": -13.6}, "spread_across_methods_in_powers_of_ten": 4.1, "in_ωB97M-V": {"set_by": "the products' parting", "ΔH_kJ_per_mol": 312, "log10_of_the_prefactor_of_exp(−ΔH/RT)_per_s": 20.6}}, "300 °C": {"log10_of_the_rate_per_s": {"ωB97M-V": -7.8, "PBE0-D3(BJ)": -5.8, "r²SCAN-D4": -4.4, "ωB97M(2)": -7.7, "CCSD(T)": -7.6}, "spread_across_methods_in_powers_of_ten": 3.4, "in_ωB97M-V": {"set_by": "the products' parting", "ΔH_kJ_per_mol": 310, "log10_of_the_prefactor_of_exp(−ΔH/RT)_per_s": 20.5}}, "400 °C": {"log10_of_the_rate_per_s": {"ωB97M-V": -3.6, "PBE0-D3(BJ)": -1.9, "r²SCAN-D4": -0.7, "ωB97M(2)": -3.5, "CCSD(T)": -3.4}, "spread_across_methods_in_powers_of_ten": 2.9, "in_ωB97M-V": {"set_by": "the products' parting", "ΔH_kJ_per_mol": 309, "log10_of_the_prefactor_of_exp(−ΔH/RT)_per_s": 20.4}}}, "species": [{"species": "Hf(iPr)4", "name": "tetraisopropylhafnium", "formula": "C12H28Hf", "spin": "singlet", "starts_relaxed": {"by the learned potential": 32, "by DFT, until clearly higher": 2}, "in_PBE0-D3(BJ)": {"bonds_to_the_centre": [{"ligand": "iPr", "count": 4, "distances_Å": {"Hf–C": 2.214}, "bond_order": 0.82, "relaxed_force_constant_N_per_m": 179, "ligand's_intrinsic_charge_e": -0.36}], "angles_degrees": {"C–Hf–C": [108, 109, 110]}, "centre's_charge_e": {"intrinsic": 1.45, "Bader": 2.23}, "dipole_moment_D": 0.25, "highest_filled_level_eV": -6.37, "orbital_gap_eV": 5.9, "zero_point_energy_kJ_per_mol": 959.4, "entropy_at_298_K_J_per_mol_K": 659, "strongest_harmonic_infrared_bands_[cm⁻¹,km/mol]": [[878, 99], [3000, 459], [3057, 281], [3079, 86], [3093, 132]], "atoms_Å": "Hf 0.000 0.000 0.000; C 0.814 -2.387 -1.687; C 0.191 -1.017 -1.957; C -1.098 -1.138 -2.760; H 1.040 -2.927 -2.615; H 0.141 -3.029 -1.110; H 1.754 -2.321 -1.127; H 0.913 -0.419 -2.537; H -1.517 -0.163 -3.022; H -0.948 -1.685 -3.700; H -1.870 -1.681 -2.204; C 3.052 0.682 -0.374; C 2.004 0.585 0.731; C 1.956 1.867 1.561; H 2.805 1.474 -1.090; H 3.151 -0.245 -0.945; H 4.046 0.923 0.024; H 2.285 -0.245 1.403; H 1.238 1.810 2.385; H 1.675 2.730 0.949; H 2.932 2.102 2.005; C -1.214 -0.562 2.730; C -0.905 -1.380 1.476; C -2.148 -2.093 0.954; H -1.933 0.239 2.526; H -1.657 -1.179 3.523; H -0.320 -0.095 3.157; H -0.148 -2.136 1.732; H -2.917 -1.382 0.630; H -2.614 -2.722 1.724; H -1.930 -2.741 0.101; C -0.647 2.591 -1.382; C -1.241 1.821 -0.202; C -2.737 1.593 -0.375; H -0.776 2.048 -2.325; H -1.126 3.568 -1.520; H 0.425 2.784 -1.265; H -1.076 2.412 0.712; H -3.185 1.110 0.498; H -2.952 0.958 -1.241; H -3.281 2.533 -0.535"}}, {"species": "Hf(iPr)3", "name": "triisopropylhafnium", "formula": "C9H21Hf", "spin": "doublet", "⟨S²⟩_in_ωB97M-V": 0.751, "starts_relaxed": {"by the learned potential": 32, "by DFT, until clearly higher": 2}, "in_PBE0-D3(BJ)": {"bonds_to_the_centre": [{"ligand": "iPr", "count": 2, "distances_Å": {"Hf–C": 2.203}, "bond_order": 0.83, "relaxed_force_constant_N_per_m": 173, "ligand's_intrinsic_charge_e": -0.36}, {"ligand": "iPr", "count": 1, "distances_Å": {"Hf–C": 2.175}, "bond_order": 0.88, "relaxed_force_constant_N_per_m": 145, "ligand's_intrinsic_charge_e": -0.34}], "angles_degrees": {"C–Hf–C": [112, 113, 114]}, "centre's_charge_e": {"intrinsic": 1.05, "Bader": 1.68}, "centre's_intrinsic_spin_population": 0.98, "dipole_moment_D": 0.08, "highest_filled_level_eV": -4.35, "orbital_gap_eV": 3.2, "zero_point_energy_kJ_per_mol": 715.9, "entropy_at_298_K_J_per_mol_K": 581, "strongest_harmonic_infrared_bands_[cm⁻¹,km/mol]": [[2998, 142], [3003, 196], [3058, 71], [3065, 85], [3093, 65]], "atoms_Å": "Hf 0.000 0.000 0.000; C -3.123 -0.517 0.233; C -1.795 -0.989 0.808; C -1.767 -0.901 2.333; H -3.971 -1.084 0.638; H -3.311 0.535 0.470; H -3.160 -0.615 -0.855; H -1.645 -2.043 0.516; H -1.945 0.125 2.674; H -2.544 -1.523 2.794; H -0.811 -1.221 2.762; C 0.344 -2.427 -2.084; C 0.911 -1.083 -1.652; C 1.295 -0.208 -2.839; H 0.127 -3.083 -1.237; H 1.031 -2.971 -2.746; H -0.591 -2.293 -2.637; H 1.839 -1.273 -1.054; H 2.038 -0.693 -3.484; H 1.717 0.757 -2.538; H 0.421 0.004 -3.461; C -1.145 2.550 -1.623; C -0.346 2.134 -0.400; C -0.943 2.681 0.897; H -1.234 3.641 -1.708; H -2.164 2.154 -1.582; H -0.695 2.190 -2.551; H 0.685 2.523 -0.492; H -1.984 2.365 1.018; H -0.942 3.777 0.925; H -0.396 2.350 1.790"}}, {"species": "iPr", "name": "isopropyl radical", "formula": "C3H7", "smiles": "C[CH]C", "spin": "doublet", "⟨S²⟩_in_ωB97M-V": 0.754}], "run_times": ["search over shapes, conformers and spins, with the learned potential OrbMol-v2, 3 runs (10 to 41 atoms): 12 to 330 s each on 4 vCPUs (AMD EPYC, Intel Xeon).", "PBE0-D3(BJ) relaxations and vibrations, in the DFT code, 2 runs (31 to 41 atoms): 859 to 928 s each on 16 vCPUs (AMD EPYC).", "single points in four functionals, with PBE0's charges and bond orders, in the DFT code, 2 runs (31 to 41 atoms): 339 to 400 s each on 16 vCPUs (AMD EPYC).", "PBE0-D3(BJ) relaxations and vibrations, in the DFT code (10 atoms): 15 s on 4 vCPUs (AMD EPYC).", "single points in four functionals, with PBE0's charges and bond orders, in the DFT code (10 atoms): 28 s on 4 vCPUs (AMD EPYC).", "PBE0 single points without and with spin–orbit coupling, in the DFT code (41 atoms): 38 s on 16 vCPUs (AMD EPYC).", "CCSD(T) in a triple-zeta basis, and MP2 in a quadruple-zeta one, in the DFT code, 2 runs (31 to 41 atoms): 126 to 162 s each on one H200.", "PBE0 single points without and with spin–orbit coupling, in the DFT code (31 atoms): 209 s on 8 vCPUs (AMD EPYC).", "PBE0 single points without and with spin–orbit coupling, in the DFT code (10 atoms): 13 s on 4 vCPUs (AMD EPYC).", "CCSD(T) in a triple-zeta basis, and MP2 in a quadruple-zeta one, in the DFT code (10 atoms): 24 s on 8 vCPUs (AMD EPYC).", "PBE0-D3(BJ) single points of the two unrelaxed fragments, in the DFT code (31 atoms): 24 s on 16 vCPUs (AMD EPYC)."]}